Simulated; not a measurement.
{"formula": "Au2HfAl", "space_group": "Fm-3m", "property": "phonon-limited electrical resistivity", "method": {"name": "An attempt at harmonic phonons and their coupling to the electrons by linear response in PBEsol, with spin–orbit coupling", "program": "dft", "known_error": "In our tests on 16 heavy metals it gave 0.6 to 1.3 times the measured resistivities, and typically 0.85 times."}, "notes": ["The second relaxation has no spin–orbit coupling.", "It's in PBEsol since we don't run r²SCAN's linear response with spin–orbit coupling."], "values": {"resistivity_300K_microohm_cm": null}, "structure": {"cell": {"a": 6.573}, "sites": [["Au", "8c", 0.25, 0.25, 0.25], ["Hf", "4a", 0, 0, 0], ["Al", "4b", 0.5, 0.5, 0.5]], "relaxed_in": "r²SCAN", "starting_structure": "a calculated one from the Materials Project"}, "ground_state": {"method": "r²SCAN", "program": "dft", "energy_above_hull_meV_per_atom": 51, "magnetic_order": "none"}, "notes_on_the_results": {"notes": ["No value is given. In PBEsol it has an imaginary harmonic phonon, of 2.6i meV at q = (1, 0, 0) in the reciprocal axes of the cell that is given. The crystal may distort, or be held by its atoms' own motion, or the functional may be wrong. A mode this small can also come from too few k-points. Over the two modes of that frequency, Au has 72% of the atoms' mean square displacement and Hf 20%. Of the mean square motion between Au and its nearest neighbours (Al and Hf), 4% is along the bonds and the rest across them. There were 2 runs, in which the phonons' mesh, the k-points and the Fermi surface's mesh stood for supercells of the following widths. At 14, 42 and 102 Å, some phonons came out imaginary between the calculated wavevectors. At 18, 37 and 111 Å, a calculated phonon was imaginary, at 2.6i meV. For the linear response, the crystal was first relaxed again in PBEsol, where its volume is 1.5% smaller."]}, "run_times": {"this_property": ["PBEsol single point (4 atoms, 5×5×5 k-mesh): 4 s on 4 vCPUs (AMD EPYC).", "PBEsol relaxation, 2 runs (4 atoms): 7 s (8×8×8 k-mesh, 5 steps) and 16 s (15×15×15 k-mesh, 4 steps) on 4 vCPUs (AMD EPYC).", "PBEsol+SOC DFPT electron–phonon coupling with its ground state, Boltzmann resistivity and Eliashberg equations, completed despite an imaginary phonon (4 atoms, 9×9×9 k-mesh, 3×3×3 q-mesh, 22×22×22 fine k- and q-mesh): 18 min on 60 vCPUs (Intel Xeon).", "PBEsol+SOC DFPT electron–phonon coupling with its ground state, Boltzmann resistivity and Eliashberg equations, stopped early after an imaginary phonon (4 atoms, 8×8×8 k-mesh, 4×4×4 q-mesh): 97 s on 60 vCPUs (Intel Xeon).", "Together these used 20 vCPU-hours."]}}